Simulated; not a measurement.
{"formula": "CsHgF3", "space_group": "Pm-3m", "property": "Bader charges", "method": {"name": "r²SCAN, with Bader's analysis of the density", "program": "our DFT code", "known_error": "In our tests on over 100 crystals, our DFT code's and VASP's mean charges of an element differed by 0.01 e in the median, and by about 0.3 e at most, in perchlorates, where our DFT code's match a calculation with all the electrons."}, "notes": ["A Bader charge is not an oxidation state: in a salt it's usually smaller, and in an alloy it also counts how the atoms share the space.", "Our own script averages the atoms' charges, and gives any maximum of the density on a bond between two like atoms of a non-metal or metalloid to those atoms.", "The values leave out spin–orbit coupling.", "The remaining notes are on the crystal's structure and ground state.", "The gap of a halide in r²SCAN is typically 25 to 35% too narrow, by our tests.", "With spin–orbit coupling a gap in r²SCAN is usually too narrow, so it needn't be nearer the real one than the gap without."], "values": {"mean_charges_e": {"Cs": 0.92, "Hg": 1.32, "F": -0.75}, "mean_basin_volumes_Å3": {"Cs": 33.5, "Hg": 17.5, "F": 15.1}}, "structure": {"cell": {"a": 4.586}, "sites": [["Cs", "1a", 0, 0, 0], ["Hg", "1b", 0.5, 0.5, 0.5], ["F", "3c", 0, 0.5, 0.5]], "relaxed_in": "r²SCAN", "starting_structure": "a calculated one from the Alexandria database"}, "ground_state": {"method": "r²SCAN", "program": "our DFT code", "energy_above_hull_meV_per_atom": 0, "magnetic_order": "none"}, "notes_on_the_results": {"notes": ["The remaining notes are on the crystal's structure and ground state.", "The crystal's relaxation began in space group R-3c with 10 atoms in the primitive cell, and ended within 0.03 Å of the higher symmetry of space group Pm-3m."]}, "run_times": {"this_property": ["Our DFT code, r²SCAN single point with Bader charges (5 atoms, 500 k-points): 5 s on 4 vCPUs (Intel Xeon)."]}}